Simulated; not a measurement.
{"formula": "BiMnO3", "space_group": "C2/c", "property": "the optical frequencies, with the atoms that move in each", "method": {"name": "lattice dynamics at Γ, starting from the crystal as relaxed in optB86b-vdW", "program": "VASP 6.6.1", "run_in": "optB86b-vdW", "as_run": ["VASP calculated the vibrations at Γ from displacements in optB86b-vdW, for the relaxed crystal, in its magnetic order."], "in_general": "The harmonic frequencies at the zone centre of the primitive cell are calculated in the ground state's own method and magnetic order, for a metal or an insulator. They leave out the longitudinal shift, anharmonicity and the rest of the zone, so they can't show that a crystal is stable. Against 15 or more crystals' measurements, r²SCAN's and HSE06's highest frequency was typically 2 or 3% off, more if soft. Our DFT code gives the force constants, or VASP the forces on displaced atoms, from which our own scripts take them. The scripts impose the crystal's symmetry and the acoustic sum rule, and find the modes.", "caveats": ["The ground state's runs didn't search the filling of the open d or f shell, so a state of lower energy, perhaps with a gap, may have been missed."]}, "notes": ["VASP calculated the vibrations at Γ from displacements in optB86b-vdW, for the relaxed crystal, in its magnetic order."], "values": {"lowest_optical_vibration_at_Γ_in_cm⁻¹": 45, "highest_vibration_at_Γ_without_the_longitudinal_shift_in_cm⁻¹": 523}, "structure": {"cell": {"a": 9.555, "b": 5.526, "c": 9.685, "beta": 108.65}, "sites": [["Bi", "8f", 0.1329, 0.2184, 0.6274], ["Mn", "4c", 0.25, 0.25, 0], ["Mn", "4e", 0, 0.2364, 0.25], ["O", "8f", 0.0886, 0.1954, 0.0853], ["O", "8f", 0.1539, 0.4645, 0.373], ["O", "8f", 0.1475, 0.0324, 0.8422]], "relaxed_in": "optB86b-vdW", "starting_structure": "a calculated one from the Materials Project"}, "notes_on_the_results": {"notes": ["Optical vibrations at Γ in cm⁻¹, each with the element that has the largest share of its kinetic energy: 45 (79% Bi), 56 (72% Bi), 64 (87% Bi), 65 (83% Bi), 76 (47% Bi), 80 (56% O), 83 (84% Bi), 85 (66% Bi), 91 (94% Bi), 92 (92% Bi), 96 (95% Bi), 116 (70% O), 135 (39% Bi), 172 (52% O), 175 (55% O), 183 (79% O), 207 (47% O), 213 (56% O), 220 (51% O), 239 (62% Mn), 242 (95% O), 246 (84% O), 247 (81% O), 254 (81% O), 260 (53% O), 265 (90% O), 275 (78% O), 285 (66% Mn), 285 (60% Mn), 289 (57% Mn), 294 (63% O), 317 (64% O), 318 (56% Mn), 319 (57% O), 326 (92% O), 327 (94% O), 328 (69% Mn), 332 (96% O), 339 (54% Mn), 342 (51% O), 351 (92% O), 357 (90% O), 366 (90% O), 381 (93% O), 400 (88% O), 407 (99% O), 408 (83% O), 414 (97% O), 434 (85% O), 440 (96% O), 459 (99% O), 478 (92% O), 487 (99% O), 495 (96% O), 499 (96% O), 516 (91% O), 523 (88% O).", "Each element's frequency in cm⁻¹, if one of its atoms moved in every primitive cell, all in step, with the other atoms held, as a root mean square over sites and directions: Bi 104, Mn 281 and O 348. The root mean square of all the frequencies at Γ, with the three acoustic ones as zero, is 301 cm⁻¹."]}, "run_times": {"this_calculation": ["VASP, optB86b-vdW forces in one displaced cell for Γ phonons, 30 runs (20 atoms, 405 k-points, spin-polarised): 51 min to 1.7 h each on 16 vCPUs, summing to 42 h."]}}